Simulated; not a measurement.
{"formula": "LiLaSnTe3", "space_group": "P2_1/m", "property": "Bader charges", "method": {"name": "r²SCAN+rVV10, with Bader's analysis of the density", "program": "our DFT code", "known_error": "In our tests on over 100 crystals, our DFT code's and VASP's mean charges of an element differed by 0.01 e in the median, and by about 0.3 e at most, in perchlorates, where our DFT code's match a calculation with all the electrons."}, "notes": ["Sites are numbered by element in the order of the structure's list, and are given only where an element's atoms differ by 0.05 e or more.", "A Bader charge is not an oxidation state: in a salt it's usually smaller, and in an alloy it also counts how the atoms share the space.", "Our own script averages the atoms' charges, and gives any maximum of the density on a bond between two like atoms of a non-metal or metalloid to those atoms.", "The values leave out spin–orbit coupling.", "The remaining notes are on the crystal's structure and ground state.", "Without spin–orbit coupling, a narrow gap in r²SCAN+rVV10 of a compound of Sb, Te, Hg or Tl can be too wide as well as too narrow."], "structure": {"cell": {"a": 9.211, "b": 4.363, "c": 9.727, "beta": 103.46}, "sites": [["Li", "2e", 0.0915, 0.25, 0.0915], ["La", "2e", 0.1809, 0.25, 0.733], ["Sn", "2e", 0.6649, 0.25, 0.6541], ["Te", "2e", 0.0939, 0.25, 0.3779], ["Te", "2e", 0.5783, 0.25, 0.3323], ["Te", "2e", 0.7804, 0.25, 0.0085]], "relaxed_in": "r²SCAN+rVV10", "starting_structure": "a calculated one from the Alexandria database"}, "values": {"mean_charges_e": {"Li": 0.87, "La": 1.71, "Sn": 0.75, "Te": -1.11}, "charges_of_unlike_sites_e": {"Te1": -1.09, "Te2": -0.9, "Te3": -1.33}, "mean_basin_volumes_Å3": {"Li": 3.9, "La": 24.3, "Sn": 25.5, "Te": 45.3}}, "ground_state": {"method": "r²SCAN+rVV10", "program": "our DFT code", "energy_above_hull_meV_per_atom": 64, "magnetic_order": "none"}, "run_times": {"this_property": ["Our DFT code, r²SCAN+rVV10 single point with Bader charges (12 atoms, 100 k-points): 14 s on 16 vCPUs (Intel Xeon)."]}}